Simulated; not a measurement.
{"formula": "Cs3Ru2As3", "space_group": "P2_1/m", "property": "band gap", "method": {"name": "HSE06, without phonons or spin–orbit coupling", "program": "dft", "known_error": "In our tests HSE06 closed several narrow gaps, of up to 0.3 eV, and an optical one of 0.75 eV. A zero can also be false where the real crystal has a lower symmetry."}, "structure": {"cell": {"a": 7.984, "b": 5.844, "c": 10.531, "beta": 109.13}, "sites": [["Cs", "2e", 0.0297, 0.25, 0.3988], ["Cs", "2e", 0.6551, 0.25, 0.056], ["Cs", "2e", 0.9669, 0.25, 0.8527], ["Ru", "4f", 0.4919, -0.0002, 0.3609], ["As", "2e", 0.3104, 0.25, 0.1949], ["As", "2e", 0.3385, 0.25, 0.7239], ["As", "2e", 0.6733, 0.25, 0.5369]], "relaxed_in": "r²SCAN+rVV10", "starting_structure": "a guess, made by putting other elements into another crystal's structure, and relaxing or resizing it with learned potentials"}, "values": {"band_gap_eV": 0.0}, "ground_state": {"method": "r²SCAN+rVV10", "program": "dft", "energy_above_hull_meV_per_atom": 0, "band_gap_eV": 0.0, "magnetic_order": "none"}, "run_times": {"this_property": ["HSE06 single point with band energies (16 atoms, 36 k-points, bands at 11 k-points): 70 s on 32 vCPUs (Intel Xeon)."]}}